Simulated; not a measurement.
{"material": "Fm-3m Co₂MnSi(111) on P-3m1 HfTe₂(0001)", "family": "joints between two conductors", "design": {"substrate": "HfTe2", "film": "Co2MnSi", "fit": 1}, "method": "One abrupt interface between two stoichiometric slabs in vacuum, at 0 K, with the film strained to the substrate. Indices are on the axes of each space group's standard setting. Each crystal was relaxed beforehand in r²SCAN+rVV10 in VASP. The learned potential PET-MAD ranked its faces and endings, and with D3 chose the arrangement, and but for magnetic metals and some other magnets set the film's thinning and inner displacements and each slab's far face, which DFT holds as they are. r²SCAN+rVV10 in our DFT code (PAW, 480 eV, dipole correction) relaxed up to 6 Å on each side of the interface, and the same atoms of each slab alone, for up to three pairs of endings. The values are those of the pair with the highest work of separation less the cost of its two cuts, which is the potential's less what the bare slabs gain in DFT.", "check_against_measurements": {"summary": "The works were compared with published values for 30 pairs. The 6 pairs of solid elements, whose values rest on estimated surface energies, were 0.27 J/m² off (root mean square), but the 24 of a metal on a carbide, nitride or boride, mostly measured as liquid drops and then raised by 28% (the median by which the solid metals' calculated surface energies exceed their liquids' measured surface tensions), were 1.3 J/m² too high on average, and their differences hardly beat predicting none (1.15 against 1.26 J/m²). The work functions of 41 faces, nearly all of elements, were 0.31 eV off, and 0.11 eV too low on average. Works between other compounds, and the distance, are unchecked. About a fifth of the library was added after this comparison: most of its magnets, ordered alloys and semimetals, every crystal of over 24 atoms, and those with Pr, Nd or a noble gas.", "properties": {"work of separation": {"bar": "missed, with an error in a change of 1.18 J/m², against a bar of 0.45 and 1.44 for predicting no change", "least_change_taken_as_resolved": "1.45 J/m²"}, "contact potential": {"bar": "missed, with an error in a change of 0.41 eV, against a bar of 0.30 and 0.82 for predicting no change", "least_change_taken_as_resolved": "0.45 eV"}}}, "warnings": ["Nothing tests how far the two crystals would react in time, or whether this interface could be grown. Other faces, endings or oxygen contents can give very different values."], "caution": "Some of these results are doubtful; see the notes after them.", "substrate": {"formula": "HfTe2", "space_group": "P-3m1", "lattice_lengths_A": [3.964, 3.964, 6.768], "face": "(0001)", "cells_in_the_ending": 1, "outer_planes_before_relaxing": "Te, Hf at 1.7 Å", "on_the_relaxed_bare_face": "each element's outermost atom lies at a depth of 0.0 Å for Te and 1.8 Å for Hf", "bare_work_function_eV": 4.85}, "film": {"formula": "Co2MnSi", "space_group": "Fm-3m", "lattice_lengths_A": [5.573, 5.573, 5.573], "face": "(111)", "cells_in_the_ending": 1, "outer_planes_before_relaxing": "Co, Mn at 0.8 Å, Co at 1.6 Å, Si at 2.4 Å", "on_the_relaxed_bare_face": "each element's outermost atom lies at a depth of 0.0 Å for Co, 0.8 Å for Mn and 2.3 Å for Si", "note": "The lattice lengths are the unstrained crystal's, and the bare levels the strained film's.", "bare_work_function_eV": 3.97}, "fit": "1 cell of Co₂MnSi(111) on 1 of HfTe₂(0001), with [1-10] along [11-20], in 13.6 Å² and 22 atoms; the film is strained by +0.6% and +0.6% in the plane and −0.7% along its normal", "values": {"work_of_separation_J_per_m2": 2.01, "shortest_distance_across_A": 2.54, "contact_potential_eV": -0.88}, "standard_errors": {}, "definitions": {"work_of_separation_J_per_m2": "The energy to part the interface into two relaxed slabs, with the film still strained.", "shortest_distance_across_A": "The shortest distance between an atom of the substrate and one of the film.", "contact_potential_eV": "The film's work function less the substrate's, on the bare faces that join."}, "search": ["the learned potential PET-MAD, with D3's dispersion, relaxed 48 placings of 3 pairs of endings, and has a work of separation of 1.90 J/m² for this one", "HfTe₂ ends, before relaxing and in one cell of its face, in Te, Hf at 1.7 Å", "Co₂MnSi ends, before relaxing and in one cell of its face, in Co, Mn at 0.8 Å, Co at 1.6 Å, Si at 2.4 Å", "the potential has no spin, and was given Ni in place of Co", "in the search, ferromagnetic Co₂MnSi kept its bulk's structure throughout"], "other_endings": ["in the same DFT with Co₂MnSi ending in Mn, Co at 0.8 Å, Si at 1.6 Å, Co at 2.4 Å, which ranks 0.81 J/m² behind: contact potential −0.69 eV and work of separation 1.13 J/m², with a bare work function of 4.16 eV for Co₂MnSi and Mn–Te nearest across (its joined cell's furthest atom, of Mn, moved 0.21 Å)"], "bonding": "shortest distance across 2.54 Å (Mn–Te, the film's atom first); contacts within 1.17 times their covalent radii and 0.7 Å of both atoms' shortest: Mn–Te 7.3 per nm² at 2.54 Å, Co–Te 22.0 per nm² at 2.76–2.78 Å, Co–Hf 7.3 per nm² at 3.34 Å", "structure": {"cell_A": [[3.964, 0.0, 0.0], [-1.982, 3.433, 0.0], [0.0, 0.0, 38.4]], "symbols": "Te Hf Te Te Hf Te Si Co Mn Co Si Co Mn Co Si Co Mn Co Si Co Mn Co", "substrate_atoms": 6, "positions_from_the_learned_potential_A": [[1.98, 1.14, 7.24], [1.98, 3.42, 8.99], [-0.0, 2.29, 10.74], [1.98, 1.13, 14.0], [1.98, 3.42, 15.72], [-0.01, 2.28, 17.49], [0.28, 0.2, 31.16], [2.26, 1.34, 30.36], [0.28, 2.48, 29.56], [0.28, 0.2, 28.76], [2.26, 1.34, 27.96], [0.28, 2.48, 27.17], [0.28, 0.2, 26.37], [2.26, 1.34, 25.57], [0.28, 2.48, 24.77], [0.28, 0.2, 23.97], [2.26, 1.34, 23.17], [0.28, 2.48, 22.37], [0.28, 0.2, 21.57], [2.26, 1.34, 20.77], [0.28, 2.48, 19.97], [0.28, 0.2, 19.17]], "relaxed_positions_A": [[1.98, 1.14, 7.24], [1.98, 3.42, 8.99], [-0.0, 2.29, 10.74], [2.12, 1.24, 14.0], [2.12, 3.53, 15.72], [0.15, 2.39, 17.51], [0.17, 0.13, 31.16], [2.16, 1.27, 30.36], [0.17, 2.41, 29.56], [0.17, 0.13, 28.76], [2.16, 1.27, 27.96], [0.17, 2.41, 27.16], [0.17, 0.13, 26.36], [2.16, 1.27, 25.56], [0.17, 2.41, 24.76], [0.17, 0.12, 23.95], [2.15, 1.27, 23.16], [0.17, 2.41, 22.39], [0.17, 0.12, 21.51], [2.15, 1.26, 20.76], [0.17, 2.41, 20.05], [0.16, 0.11, 19.06]], "largest_force_eV_per_A": 0.045}, "notes_on_the_results": {"warnings": ["HfTe₂ has few states at its Fermi level, which its faces, strain or doping can therefore move, and it's calculated without spin–orbit coupling."]}, "run_times": ["structure search with the learned potential PET-MAD and D3 (22 atoms): 82 s on 16 vCPUs (AMD EPYC).", "r²SCAN+rVV10 relaxation of a slab in our DFT code (22 atoms): 742 s on 16 vCPUs (AMD EPYC).", "r²SCAN+rVV10 single point of a slab in our DFT code (22 atoms): 2,306 s on 16 vCPUs (AMD EPYC).", "r²SCAN+rVV10 relaxation of a slab in our DFT code, 4 runs (6 to 22 atoms): 15 to 276 s each on 16 vCPUs (AMD EPYC).", "r²SCAN+rVV10 single point of a slab in our DFT code, 4 runs (6 to 22 atoms): 50 to 464 s each on 16 vCPUs (AMD EPYC, Intel Xeon)."]}